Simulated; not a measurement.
{"formula": "PbS3", "space_group": "P2_1/m", "property": "Seebeck coefficient against doping and temperature", "of": {"carriers": "holes"}, "method": {"name": "Boltzmann equation at a constant relaxation time, on r²SCAN's bands with spin–orbit coupling and without rVV10", "program": "The DFT code and BoltzTraP2 26.3.1", "known_error": "In our tests on 18 doped crystals with gaps under 1 eV in r²SCAN, it missed 76 measured coefficients by 24 μV/K in the median, and nine in ten by under 100. Our checks add no k-points between the lines that a note describes, so a value can occasionally be off by several times what they show, above all where many bands cross near an edge, as in a supercell."}, "notes": ["Each mass is that of one parabolic band with as many holes and the same conductivity or Seebeck coefficient. Those are of the holes alone, and count the undoped crystal's own among them.", "The values without an axis are for grains of all orientations side by side. In so low a symmetry the axes are the conductivity's principal ones, which are found anew at each doping and temperature.", "While one sign of carrier conducts, the coefficient depends on how the relaxation time changes with energy, and not on its length. The second set of values has scattering in proportion to the density of states, which in doped crystals missed measurements by more, nearly always falling short, and sometimes had the wrong sign.", "Doping only moves the Fermi level in the static crystal's bands, which is crude at 10²¹ per cm³. Phonon drag and polarons are left out, and whether the crystal can be so doped or so heated isn't calculated.", "The remaining notes are on the crystal's structure and ground state.", "Without spin–orbit coupling, the gap in r²SCAN+rVV10 of a compound of Pb, Bi or Po can be far wider than the real one, as it is in PbTe and Bi₂Te₃."], "caution": "Some of these results are doubtful; see the notes after them.", "structure": {"cell": {"a": 5.619, "b": 4.015, "c": 9.341, "beta": 105.21}, "sites": [["Pb", "2e", 0.1986, 0.25, 0.3607], ["S", "2e", 0.3483, 0.25, 0.861], ["S", "2e", 0.6947, 0.25, 0.9429], ["S", "2e", 0.7241, 0.25, 0.4414]], "relaxed_in": "r²SCAN+rVV10", "starting_structure": "a calculated one from the Alexandria database"}, "values": {"net_doping_per_cm3": [1e+18, 1e+19, 1e+20, 1e+21], "seebeck_coefficient_microvolt_per_K": {"300 K": [386, 198, 62, 34], "600 K": [213, 281, 122, 60], "900 K": [18, 201, 178, 90]}, "seebeck_coefficient_with_scattering_by_density_of_states_microvolt_per_K": {"300 K": [336, 150, 24, 4], "600 K": [215, 222, 59, -11], "900 K": [61, 171, 95, -10]}, "seebeck_coefficient_by_axis_microvolt_per_K": {"best conducting": {"300 K": [384, 194, 57, 22], "600 K": [252, 275, 112, 38], "900 K": [59, 212, 158, 57]}, "second": {"300 K": [390, 201, 68, 43], "600 K": [135, 288, 135, 71], "900 K": [-67, 160, 196, 97]}, "third": {"300 K": [404, 215, 79, 49], "600 K": [216, 312, 155, 99], "900 K": [130, 286, 240, 161]}}, "conductivity_over_relaxation_time_1e18_per_ohm_m_s": {"300 K": [0.089, 0.86, 6.7, 33], "600 K": [0.14, 0.74, 6.1, 32], "900 K": [0.66, 0.88, 5.3, 30]}, "conductivity_over_relaxation_time_by_axis_1e18_per_ohm_m_s": {"best conducting": {"300 K": [0.18, 1.7, 13, 45], "600 K": [0.25, 1.4, 11, 43], "900 K": [1.1, 1.6, 9.3, 39]}, "second": {"300 K": [0.072, 0.7, 5.9, 40], "600 K": [0.13, 0.63, 5.5, 38], "900 K": [0.73, 0.86, 5.0, 35]}, "third": {"300 K": [0.015, 0.15, 1.5, 14], "600 K": [0.029, 0.15, 1.5, 14], "900 K": [0.15, 0.21, 1.5, 15]}}, "undoped_seebeck_coefficient_microvolt_per_K": {"300 K": -67, "600 K": -29, "900 K": -13}, "undoped_seebeck_coefficient_with_scattering_by_density_of_states_microvolt_per_K": {"300 K": -36, "600 K": 30, "900 K": 40}, "undoped_seebeck_coefficient_by_axis_microvolt_per_K": {"best conducting": {"300 K": 43, "600 K": 35, "900 K": 30}, "second": {"300 K": -210, "600 K": -134, "900 K": -98}, "third": {"300 K": -283, "600 K": -31, "900 K": 101}}, "undoped_conductivity_over_relaxation_time_1e18_per_ohm_m_s": {"300 K": 0.0012, "600 K": 0.11, "900 K": 0.66}, "undoped_conductivity_over_relaxation_time_by_axis_1e18_per_ohm_m_s": {"best conducting": {"300 K": 0.0021, "600 K": 0.2, "900 K": 1.1}, "second": {"300 K": 0.0011, "600 K": 0.12, "900 K": 0.74}, "third": {"300 K": 0.00028, "600 K": 0.025, "900 K": 0.14}}, "undoped_carriers_of_each_sign_per_cm3": {"300 K": 6000000000000000.0, "600 K": 7.4e+17, "900 K": 5.5e+18}, "fermi_level_below_the_valence_band_top_eV": {"300 K": [-0.05, 0.02, 0.15, 0.44], "600 K": [-0.15, -0.04, 0.13, 0.42], "900 K": [-0.17, -0.11, 0.09, 0.4]}, "conductivity_mass_in_electron_masses": {"300 K": [0.32, 0.33, 0.42, 0.85], "600 K": [0.38, 0.39, 0.46, 0.89], "900 K": [0.46, 0.47, 0.54, 0.94]}, "seebeck_mass_in_electron_masses": {"300 K": [0.43, 0.44, 0.46, 1.1], "600 K": [0.46, 0.46, 0.5, 1.0], "900 K": [0.52, 0.53, 0.58, 1.1]}, "highest_power_factor_over_relaxation_time_1e10_W_per_m_K2_s": {"300 K": 4.1, "600 K": 12, "900 K": 24}, "doping_at_that_power_factor_per_cm3": {"300 K": 8e+20, "600 K": 9e+20, "900 K": 1e+21}, "seebeck_coefficient_at_that_power_factor_microvolt_per_K": {"300 K": 38, "600 K": 64, "900 K": 90}, "with_a_coefficient_of_at_least_100_microvolt_per_K": {"highest_power_factor_over_relaxation_time_1e10_W_per_m_K2_s": {"300 K": 3.6, "600 K": 9.2, "900 K": 23}, "doping_at_that_power_factor_per_cm3": {"300 K": 2e+19, "600 K": 7e+19, "900 K": 7e+20}, "seebeck_coefficient_at_that_power_factor_microvolt_per_K": {"300 K": 145, "600 K": 142, "900 K": 100}}, "gap_of_these_bands_eV": 0.37}, "ground_state": {"method": "r²SCAN+rVV10", "program": "dft", "energy_above_hull_meV_per_atom": 84, "magnetic_order": "none"}, "notes_on_the_results": {"notes": ["The undoped crystal's own electrons and holes change the coefficient by 10 μV/K or more up to 10¹⁸ per cm³ at 600 K and up to 10¹⁹ at 900 K, and the second set's often at heavier doping and lower temperature too. Those values hang on the gap, and on giving electrons and holes the same relaxation time. r²SCAN usually makes a gap too narrow. HSE06 gives these bands a gap of 0.60 eV.", "The bands have a gap of 0.37 eV, against a gap of 0.37 eV without spin–orbit coupling.", "Within 0.3 eV of their top, the valence bands have maxima at Γ (one valley).", "The sums count the calculated bands' states within 1.2 eV of the band edges, with BoltzTraP2's limit on the Fermi function's argument (fd._FD_XMAX) set to 60. For the second set, our script finds the mean squared velocity at each energy in bins of 0.005 meV, on up to eight randomly shifted k-meshes.", "BoltzTraP2 interpolated the bands from 1,391 k-points that symmetry leaves distinct, and misses further points near the edges by about 1 meV. The crystal's lattice planes lie up to 9.0 Å apart, so each k-point near a band edge was put on a line of 12 across the zone, at right angles to those planes. As a check, the sums were repeated with lines of half as many, and with a Fourier series that is smoother from one line to the next, each time with other random shifts. That changes the given tables of Seebeck coefficients and conductivities by 1% or less, with a coefficient's size taken as at least 86 μV/K and at most 500.", "The undoped values hang on the gap, and the coefficient above all on the assumption that electrons and holes have the same relaxation time. At 600 and 900 K the two sets disagree even in its sign, so the bands alone don't settle it. At 300 K they hold only for a perfect crystal, since a real one's defects can outnumber so few carriers.", "The highest power factor is sought among the dopings of 10¹⁷ to 10²¹ per cm³ that give the coefficient the carriers' own sign, and leave the Fermi level within 0.5 eV of the gap. At 900 K it is still rising at one of those limits. At 300, 600 and 900 K its coefficient is under 100 μV/K in size, so the carriers' own conduction of heat would leave a poor thermoelectric."]}, "run_times": {"this_property": ["r²SCAN single point, 2 runs (8 atoms): 5 s (48 k-points) and 7 s (180 k-points) on 4 vCPUs (AMD EPYC).", "r²SCAN single point with band energies (8 atoms, 120 k-points, bands at 200 k-points): 7 s on 16 vCPUs (AMD EPYC).", "r²SCAN single point with band energies, 2 runs (8 atoms, 120 k-points): 8 s (bands at 27 k-points) and 8 s (bands at 22 k-points) on 4 vCPUs (AMD EPYC).", "r²SCAN+SOC single point with band energies, 4 runs (8 atoms, 105 k-points): from 10 s (bands at 43 k-points) to 17 s (bands at 139 k-points) on 16 vCPUs (AMD EPYC), summing to 54 s.", "r²SCAN+SOC single point with band energies, 5 runs (8 atoms, 105 k-points): from 67 s to 3.5 min (both of those: bands at 205 k-points) on 4 vCPUs (Intel Xeon), summing to 12 min.", "BoltzTraP2, band interpolation and Boltzmann transport, 3 runs (8 atoms, 5 bands): from 33 s to 63 s (both of those: 1,391 irreducible k-points) on 4 vCPUs (AMD EPYC), summing to 2.4 min.", "BoltzTraP2, band interpolation and search for valleys (8 atoms, 5 bands, 369 irreducible k-points): 9 s on 4 vCPUs (Intel Xeon).", "Together these used 78 vCPU-minutes."]}}